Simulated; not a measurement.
{"formula": "K4ZnP2", "space_group": "R-3m", "property": "Seebeck coefficient against doping and temperature", "of": {"carriers": "electrons"}, "method": {"name": "Boltzmann equation at a constant relaxation time, on r²SCAN's bands with spin–orbit coupling and without rVV10", "program": "The DFT code and BoltzTraP2 26.3.1", "known_error": "In our only tests with gaps over 1 eV in r²SCAN, on three oxides and TiCoSb, whose gaps reach 2.2 eV, it fell short of all 14 measured coefficients, typically by a third. Our checks add no k-points between the lines that a note describes, so a value can occasionally be off by several times what they show, above all where many bands cross near an edge, as in a supercell."}, "notes": ["Each mass is that of one parabolic band with as many electrons and the same conductivity or Seebeck coefficient.", "The values without an axis are for grains of all orientations side by side.", "While one sign of carrier conducts, the coefficient depends on how the relaxation time changes with energy, and not on its length. The second set of values has scattering in proportion to the density of states, which in doped crystals missed measurements by more, nearly always falling short, and sometimes had the wrong sign.", "Doping only moves the Fermi level in the static crystal's bands, which is crude at 10²¹ per cm³. Phonon drag and polarons are left out, and whether the crystal can be so doped or so heated isn't calculated.", "The remaining notes are on the crystal's structure and ground state.", "The gap in r²SCAN+rVV10 is typically 20 to 30% too narrow, by our tests."], "caution": "Some of these results are doubtful; see the notes after them.", "values": {"net_doping_per_cm3": [1e+18, 1e+19, 1e+20, 1e+21], "seebeck_coefficient_microvolt_per_K": {"300 K": [-340, -158, -44, null], "600 K": [-431, -238, -85, null], "900 K": [-486, -292, -124, null]}, "seebeck_coefficient_with_scattering_by_density_of_states_microvolt_per_K": {"300 K": [-295, -119, -23, null], "600 K": [-381, -191, -49, null], "900 K": [-432, -238, -74, null]}, "seebeck_coefficient_by_axis_microvolt_per_K": {"a": {"300 K": [-340, -157, -43, null], "600 K": [-430, -238, -84, null], "900 K": [-485, -291, -122, null]}, "c": {"300 K": [-341, -158, -45, null], "600 K": [-432, -240, -86, null], "900 K": [-488, -294, -127, null]}}, "conductivity_over_relaxation_time_1e18_per_ohm_m_s": {"300 K": [0.091, 0.89, 8.0, null], "600 K": [0.087, 0.86, 7.9, null], "900 K": [0.083, 0.82, 7.5, null]}, "conductivity_over_relaxation_time_by_axis_1e18_per_ohm_m_s": {"a": {"300 K": [0.086, 0.84, 7.5, null], "600 K": [0.082, 0.81, 7.3, null], "900 K": [0.078, 0.77, 7.0, null]}, "c": {"300 K": [0.1, 1.0, 9.1, null], "600 K": [0.097, 0.96, 8.9, null], "900 K": [0.093, 0.93, 8.6, null]}}, "undoped_seebeck_coefficient_microvolt_per_K": {"900 K": -690}, "undoped_seebeck_coefficient_with_scattering_by_density_of_states_microvolt_per_K": {"900 K": -713}, "undoped_seebeck_coefficient_by_axis_microvolt_per_K": {"a": {"900 K": -652}, "c": {"900 K": -758}}, "undoped_conductivity_over_relaxation_time_1e18_per_ohm_m_s": {"900 K": 0.0033}, "undoped_conductivity_over_relaxation_time_by_axis_1e18_per_ohm_m_s": {"a": {"900 K": 0.0031}, "c": {"900 K": 0.0036}}, "undoped_carriers_of_each_sign_per_cm3": {"900 K": 3.8e+16}, "fermi_level_above_the_conduction_band_bottom_eV": {"300 K": [-0.03, 0.04, 0.24, null], "600 K": [-0.13, 0.0, 0.23, null], "900 K": [-0.24, -0.06, 0.21, null]}, "conductivity_mass_in_electron_masses": {"300 K": [0.31, 0.32, 0.35, null], "600 K": [0.32, 0.33, 0.36, null], "900 K": [0.34, 0.34, 0.37, null]}, "seebeck_mass_in_electron_masses": {"300 K": [0.3, 0.3, 0.32, null], "600 K": [0.31, 0.31, 0.32, null], "900 K": [0.32, 0.32, 0.34, null]}, "highest_power_factor_over_relaxation_time_1e10_W_per_m_K2_s": {"300 K": 2.3, "600 K": 6.2, "900 K": 15}, "doping_at_that_power_factor_per_cm3": {"300 K": 1e+19, "600 K": 4e+19, "900 K": 4e+20}, "seebeck_coefficient_at_that_power_factor_microvolt_per_K": {"300 K": -134, "600 K": -134, "900 K": -78}, "with_a_coefficient_of_at_least_100_microvolt_per_K": {"highest_power_factor_over_relaxation_time_1e10_W_per_m_K2_s": {"900 K": 12}, "doping_at_that_power_factor_per_cm3": {"900 K": 2e+20}, "seebeck_coefficient_at_that_power_factor_microvolt_per_K": {"900 K": -102}}, "gap_of_these_bands_eV": 1.39}, "structure": {"cell": {"a": 5.591, "c": 25.972}, "sites": [["K", "6c", 0, 0, 0.2084], ["K", "6c", 0, 0, 0.384], ["Zn", "3a", 0, 0, 0], ["P", "6c", 0, 0, 0.0844]], "relaxed_in": "r²SCAN+rVV10", "starting_structure": "a measured one from the Crystallography Open Database"}, "ground_state": {"method": "r²SCAN+rVV10", "program": "dft", "energy_above_hull_meV_per_atom": 0, "magnetic_order": "none"}, "notes_on_the_results": {"notes": ["The bands have a gap of 1.39 eV, against a gap of 1.39 eV without spin–orbit coupling.", "Within 0.3 eV of their bottom, the conduction bands have minima at Γ (one valley).", "The sums count the calculated bands' states within 1.2 eV of the band edges, with BoltzTraP2's limit on the Fermi function's argument (fd._FD_XMAX) set to 60. For the second set, our script finds the mean squared velocity at each energy in bins of 0.005 meV, on up to eight randomly shifted k-meshes.", "BoltzTraP2 interpolated the bands from 312 k-points that symmetry leaves distinct, and misses further points near the edges by about 1 meV. The crystal's lattice planes lie up to 8.7 Å apart, so each k-point near a band edge was put on a line of 16 across the zone, at right angles to those planes. As a check, the sums were repeated with lines of half as many, and with a Fourier series that is smoother from one line to the next, each time with other random shifts. That changes the given tables of Seebeck coefficients and conductivities by 1% or less, with a coefficient's size taken as at least 86 μV/K and at most 500.", "The undoped values hang on the gap, and the coefficient above all on the assumption that electrons and holes have the same relaxation time. At 900 K they hold only for a perfect crystal, since a real one's defects can outnumber so few carriers. At 300 and 600 K so few carriers cross the gap that they aren't given.", "A null Seebeck coefficient at one doping is where the Fermi level would lie over 0.5 eV beyond the gap, which wasn't calculated.", "The highest power factor is sought among the dopings of 10¹⁷ to 10²¹ per cm³ that give the coefficient the carriers' own sign, and leave the Fermi level within 0.5 eV of the gap. At 900 K it is still rising at one of those limits. At 900 K its coefficient is under 100 μV/K in size, so the carriers' own conduction of heat would leave a poor thermoelectric."]}, "run_times": {"this_property": ["r²SCAN single point, 2 runs (7 atoms): 6 s (49 k-points) and 10 s (196 k-points) on 4 vCPUs (AMD EPYC).", "r²SCAN single point with band energies, 2 runs (7 atoms, 49 k-points): 6 s (bands at 8 k-points) and 8 s (bands at 36 k-points) on 4 vCPUs (AMD EPYC).", "r²SCAN+SOC single point with band energies, 3 runs (7 atoms, 49 k-points): from 6 s (bands at 22 k-points) to 11 s (bands at 92 k-points) on 16 vCPUs (AMD EPYC), summing to 25 s.", "r²SCAN+SOC single point with band energies (7 atoms, 49 k-points, bands at 212 k-points): 2.1 min on 4 vCPUs (Intel Xeon).", "BoltzTraP2, band interpolation and Boltzmann transport, 3 runs (7 atoms, 7 bands): from 8 s to 11 s (both of those: 312 irreducible k-points) on 4 vCPUs (AMD EPYC), summing to 28 s.", "BoltzTraP2, band interpolation and search for valleys (7 atoms, 7 bands, 106 irreducible k-points): 2 s on 4 vCPUs (Intel Xeon).", "Together these used 19 vCPU-minutes."]}}